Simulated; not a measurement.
{"formula": "NaInSe2", "space_group": "R-3m", "property": "relaxed structure and ground state", "method": {"name": "optB86b-vdW", "program": "VASP 6.6.1", "in_general": "The crystal is relaxed with density functional theory in VASP, a plane-wave PAW code, using optB86b-vdW, a nonlocal van der Waals functional, with spin. DFT starts from a learned potential's guess (PET-MAD or PET-OMat) where that lies near the starting structure, and from the starting structure too where the guess goes far. A few collinear magnetic orders are tried wherever a moment survives, and the relaxation keeps the starting symmetry unless such an order lowers it. All this is at 0 K, for perfectly ordered crystals, without zero-point energy, spin–orbit coupling or a Hubbard U. VASP gives the energies, forces and stresses, and our own optimiser moves the atoms and the cell, with the stress corrected for the finite cutoff."}, "values": {"volume_Å3_per_atom": 24.18, "density_g_per_cm3": 5.08, "formation_energy_eV_per_atom": -0.827, "band_gap_eV": 0.98, "least_direct_gap_eV": 1.17, "magnetic_order": "none"}, "structure": {"cell": {"a": 4.004, "c": 20.905}, "sites": [["Na", "3a", 0, 0, 0], ["In", "3b", 0, 0, 0.5], ["Se", "6c", 0, 0, 0.2412]], "relaxed_in": "optB86b-vdW", "starting_structure": "a measured one from the Crystallography Open Database", "before_relaxation": {"space_group": "R-3m", "cell": {"a": 3.972, "c": 20.89}, "sites": [["Na", "3a", 0, 0, 0], ["In", "3b", 0, 0, 0.5], ["Se", "6c", 0, 0, 0.24]]}}, "measured": ["Measured at an unlisted temperature: a = 3.972 Å and c = 20.890 Å (Hoppe et al., Zeitschrift für anorganische und allgemeine Chemie 309, 49, 1961; COD 1537426). The relaxed volume is 1.7% larger. In the measured cell, the relaxed fractional coordinates put every atom within 0.03 Å of its measured place."], "notes_on_the_results": {"notes": ["Relaxed NaInSe₂: space group R-3m, 4 atoms in the primitive cell, 24.18 Å³ per atom, 5.08 g/cm³", "Neighbours: Na has 6 Se at 3.01 Å [NaSe₆ octahedron, angles 83 to 97°]. In has 6 Se at 2.79 Å [InSe₆ octahedron]. Se has 3 In at 2.79 Å and 3 Na at 3.01 Å.", "Formation energy: −0.827 eV per atom, from bcc Na (space group Im-3m), tetragonal In (space group I4/mmm) and trigonal Se (space group P3_121).", "Magnetism: no moments survive from a start with parallel spins.", "Band gap (optB86b-vdW): 0.98 eV, indirect, from a point near k = (0, 0.12, 1.01) to the zone-boundary point k = (0, 0.5, 1). The least direct gap is 1.17 eV, at Γ. Here k is in the reciprocal axes of the conventional cell."]}, "run_times": {"this_calculation": ["VASP, optB86b-vdW single point, 2 runs (4 atoms): 15 s (242 k-points) and 33 s (49 k-points, spin-polarised, light settings) on 16 vCPUs (AMD EPYC).", "The learned potential PET-OMat, finite-difference Hessian to precondition DFT's relaxation (4 atoms): 8 s on 4 vCPUs (AMD EPYC).", "VASP, optB86b-vdW relaxation (4 atoms, 49 k-points, 3 steps): 34 s on 16 vCPUs (Intel Xeon).", "VASP, optB86b-vdW single point with band energies (4 atoms, 108 k-points, bands at 99 k-points): 31 s on 16 vCPUs (AMD EPYC).", "Together these used 31 vCPU-minutes."]}}